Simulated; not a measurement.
{"formula": "Cs2KRhF6", "space_group": "Fm-3m", "property": "electronic permittivity and Born charges", "method": {"name": "HSE06 perturbation theory, with the ions held, on the structure from r²SCAN", "program": "dft", "known_error": "In our tests of HSE06 on 19 crystals without moments, the electronic permittivity was typically 2% from the measured one, and at worst 35% too low."}, "notes": ["The indices and the reflectance, at normal incidence, hold well below the gap and above the vibrations, and the polarisability is by Clausius and Mossotti's relation.", "Tensors have x along a and y in the plane of a and b, and a Born tensor is that of the atom at its site's listed position, with a row for each direction of the field.", "The structure's stability wasn't tested in HSE06.", "The remaining notes are on the crystal's structure and ground state.", "In our tests on compounds of Rh, Ir, Pd, Pt or Au with oxygen or a halogen, the gap in r²SCAN was typically 30 to 50% narrower than HSE06's, which may itself be too wide."], "structure": {"cell": {"a": 9.062}, "sites": [["Cs", "8c", 0.25, 0.25, 0.25], ["K", "4a", 0, 0, 0], ["Rh", "4b", 0.5, 0.5, 0.5], ["F", "24e", 0.2804, 0, 0]], "relaxed_in": "r²SCAN", "starting_structure": "a calculated one from the Materials Project"}, "values": {"electronic_permittivity": 2.34, "refractive_index": 1.53, "principal_refractive_indices": [1.53, 1.53, 1.53], "birefringence": 0.0, "reflectance_below_the_gap": 0.044, "electronic_polarisability_Å3_per_formula_unit": 13.7, "electronic_permittivity_tensor": [[2.34, 0, 0], [0, 2.34, 0], [0, 0, 2.34]], "born_charges_e": [{"site": "Cs", "mean": 1.34}, {"site": "K", "mean": 1.35}, {"site": "Rh", "mean": 2.56}, {"site": "F", "mean": -1.1, "tensor": [[-1.76, 0, 0], [0, -0.77, 0], [0, 0, -0.77]]}]}, "ground_state": {"method": "r²SCAN", "program": "dft", "energy_above_hull_meV_per_atom": 0, "magnetic_order": "none"}, "run_times": {"this_property": ["HSE06 single point (10 atoms, 3×3×3 k-mesh): 5 s on 16 vCPUs (AMD EPYC).", "HSE06 DFPT permittivity and Born charges with their ground state (10 atoms, 3×3×3 k-mesh, further k-points of its own for the field's response): 28 s on 16 vCPUs (Intel Xeon).", "Together these used 8.8 vCPU-minutes."]}}